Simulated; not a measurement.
{"formula": "Ti(H2PO4)(PO4)", "space_group": "P2_1/c", "property": "Bader charges", "method": {"name": "r²SCAN+rVV10, with Bader's analysis of the density", "program": "our DFT code", "known_error": "In our tests on over 100 crystals, our DFT code's and VASP's mean charges of an element differed by 0.01 e in the median, and by about 0.3 e at most, in perchlorates, where our DFT code's match a calculation with all the electrons."}, "notes": ["Sites are numbered by element in the order of the structure's list, and are given only where an element's atoms differ by 0.05 e or more.", "A Bader charge is not an oxidation state: in a salt it's usually smaller, and in an alloy it also counts how the atoms share the space.", "Our own script averages the atoms' charges, and gives any maximum of the density on a bond between two like atoms of a non-metal or metalloid to those atoms.", "The remaining notes are on the crystal's structure and ground state.", "In a wide-gap oxide of Ti, V, Nb, Ta, Mo or W, the gap in r²SCAN+rVV10 is typically 0 to 15% below the measured edge of absorption, by our tests."], "values": {"mean_charges_e": {"Ti": 2.48, "H": 0.66, "P": 3.9, "O": -1.45}, "charges_of_unlike_sites_e": {"O1": -1.48, "O2": -1.44, "O3": -1.44, "O4": -1.44, "O5": -1.47, "O6": -1.43, "O7": -1.44, "O8": -1.48}, "mean_basin_volumes_Å3": {"Ti": 6.7, "H": 1.8, "P": 2.8, "O": 15.9}}, "structure": {"cell": {"a": 5.148, "b": 6.302, "c": 18.375, "beta": 89.25}, "sites": [["Ti", "4e", 0.2386, 0.2245, 0.1679], ["H", "4e", 0.1649, 0.6928, 0.0571], ["H", "4e", 0.379, 0.1458, 0.4417], ["P", "4e", 0.2362, 0.6782, 0.9394], ["P", "4e", 0.2761, 0.7728, 0.7147], ["O", "4e", 0.0292, 0.2637, 0.5772], ["O", "4e", 0.0713, 0.7718, 0.7758], ["O", "4e", 0.2196, 0.0698, 0.4289], ["O", "4e", 0.2416, 0.5784, 0.6658], ["O", "4e", 0.2457, 0.5337, 0.1655], ["O", "4e", 0.304, 0.7216, 0.0218], ["O", "4e", 0.4527, 0.2714, 0.7519], ["O", "4e", 0.4582, 0.7256, 0.3973]], "relaxed_in": "r²SCAN+rVV10", "starting_structure": "a calculated one from the Materials Project"}, "ground_state": {"method": "r²SCAN+rVV10", "program": "our DFT code", "energy_above_hull_meV_per_atom": 9, "magnetic_order": "none"}, "notes_on_the_results": {"notes": ["The basins leave out 4% of the cell, where the density is under 0.001 electrons per bohr³."]}, "run_times": {"this_property": ["Our DFT code, r²SCAN+rVV10 single point with Bader charges (52 atoms, 70 k-points): 39 s on 16 vCPUs (AMD EPYC)."]}}